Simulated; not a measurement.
{"formula": "YZrCu", "space_group": "Cmcm", "property": "Bader charges", "method": {"name": "r²SCAN, with Bader's analysis of the density", "program": "our DFT code", "known_error": "In our tests on over 100 crystals, our DFT code's and VASP's mean charges of an element differed by 0.01 e in the median, and by about 0.3 e at most, in perchlorates, where our DFT code's match a calculation with all the electrons."}, "notes": ["A Bader charge is not an oxidation state: in a salt it's usually smaller, and in an alloy it also counts how the atoms share the space.", "Our own script averages the atoms' charges, and gives any maximum of the density on a bond between two like atoms of a non-metal or metalloid to those atoms.", "Electrons between the atoms, as in an electride, count as an atom's unless the density has a maximum there."], "values": {"mean_charges_e": {"Y": 1.45, "Zr": 0.21, "Cu": -1.66}, "mean_basin_volumes_Å3": {"Y": 17.3, "Zr": 22.9, "Cu": 25.2}}, "structure": {"cell": {"a": 3.418, "b": 15.449, "c": 4.951}, "sites": [["Y", "4c", 0, 0.0789, 0.25], ["Zr", "4c", 0, 0.7744, 0.25], ["Cu", "4c", 0, 0.4114, 0.25]], "relaxed_in": "r²SCAN", "starting_structure": "a calculated one from the Alexandria database"}, "ground_state": {"method": "r²SCAN", "program": "our DFT code", "energy_above_hull_meV_per_atom": 52, "magnetic_order": "none"}, "run_times": {"this_property": ["Our DFT code, r²SCAN single point with Bader charges (6 atoms, 750 k-points): 31 s on 4 vCPUs (AMD EPYC)."]}}